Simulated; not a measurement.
{"material": "amorphous Al₉₅Si₅ oxynitride with 10% N", "family": "amorphous high-κ oxides", "design": {"base": "Al", "second": "Si", "second_percent": 5, "third": null, "third_percent": 0, "fourth": null, "fourth_percent": 0, "nitrogen": 10}, "nominal_atomic_percent": {"Al": 38.74, "N": 5.92, "O": 53.3, "Si": 2.04}, "method": "One cell of this glass, which learned potentials quenched from the melt and DFT then relaxed. One cell's values scatter about the glass's. Springs kept the hot anions from pairing. So fast a quench leaves more disorder than a real glass has, and the composition may really crystallise or unmix. VASP then calculated the cells in r²SCAN+rVV10 at one k-point, without spin. A cell counts as relaxed if no force is over 0.15 eV/Å. A learned potential proposes how the ions follow a strain or a field, and directions in which it slides are pinned. That can leave one cell's modulus a fifth too high. The moduli are Voigt's averages, an upper bound. Neighbours are counted within 1.32 times the cation's usual distance to its three nearest anions, and their means are over the cations. The mean bond length averages each kind of bond's median. The formation energy is from the elements' crystals and molecules, whose runs had their own cutoff and k-meshes, with no correction. The electrons' responses are plain r²SCAN's. The spectrum is of independent electrons on a finer mesh, with the empty bands raised by HSE06's shift. Tauc's line is fitted where α is 30,000 to 200,000 per cm, and no gap is given where it ends well below the cells' lowest transitions. The index is at 633 nm, from ε∞ in a finite field, with that spectrum's dispersion.", "check_against_measurements": {"summary": "Against measurements on dense films and bulk glasses of oxides and oxynitrides, this method's mean error, and its root-mean-square error in a change, were: density 1% low and 5% (45 cases); Young's modulus 18% low and 21% (29 cases); index 1% high and 3% (34 cases); dielectric constant κ 3% low and 37% (76 cases); Tauc gap 13% low and 23% (31 cases, and 1 with no value). Over amorphous materials of all sorts, they were 1% high and 2% for 50 bond lengths, and 1% high and 13% for 53 coordination numbers. No formation energy or thermal conductivity was compared.", "properties": {"density": {"bar": "met", "least_change_taken_as_resolved": "12%"}, "Young's modulus": {"bar": "missed, with an error in a change of 21% (23% among films), against a bar of 11% and 64% for predicting no change", "least_change_taken_as_resolved": "26%"}, "refractive index": {"bar": "missed, with an error in a change of 4.1% among films, against a bar of 3.5% and 19% for predicting no change", "least_change_taken_as_resolved": "7%"}, "dielectric constant κ": {"bar": "missed, with an error in a change of 37% (45% among films), against a bar of 15% and 90% for predicting no change", "least_change_taken_as_resolved": "57%"}, "Tauc gap": {"bar": "missed, with an error in a change of 23%, against a bar of 9% and 39% for predicting no change", "least_change_taken_as_resolved": "26%"}, "mean bond length": {"bar": "missed, with an error in a change of 2.7% among films, against a bar of 2% and 22% for predicting no change", "least_change_taken_as_resolved": "4%"}, "mean coordination number": {"bar": "missed, with an error in a change of 13% (15% among films), against a bar of 10% and 69% for predicting no change", "least_change_taken_as_resolved": "17%"}}}, "atoms_in_the_cell": {"Al": 40, "N": 6, "O": 55, "Si": 2}, "density_g_per_cm3": 3.255, "youngs_modulus_gpa": 165.359, "mean_coordination": 4.619, "mean_bond_length_angstrom": 1.823, "formation_energy_ev_per_atom": -3.009, "static_dielectric_constant": 10.134, "refractive_index": 1.737, "tauc_gap_ev": 5.216, "bulk_modulus_gpa": 128.914, "shear_modulus_gpa": 64.281, "electronic_dielectric_constant": 2.968, "hse06_gap_between_levels_at_gamma_ev": 5.18, "failures": [], "structure_from_the_learned_potential": {"cubic_cell_side_angstrom": 10.246, "positions_angstrom": {"Al": [[9.055, 0.87, 0.346], [7.243, 0.192, 7.602], [8.762, 4.978, 6.368], [3.859, 0.983, 1.106], [8.657, 9.703, 4.496], [5.59, 5.06, 7.283], [2.065, 5.567, 2.58], [7.103, 7.7, 8.933], [0.402, 3.252, 0.726], [8.542, 1.869, 5.736], [6.675, 9.59, 1.795], [9.713, 9.043, 9.009], [9.262, 5.495, 1.999], [1.672, 8.527, 3.851], [1.964, 1.48, 9.102], [7.358, 1.728, 2.938], [3.493, 8.316, 5.789], [2.854, 2.898, 3.409], [7.132, 4.46, 4.128], [7.969, 7.431, 3.132], [6.714, 7.393, 6.034], [2.501, 9.018, 8.942], [0.854, 10.017, 6.696], [0.752, 2.88, 5.626], [3.448, 3.971, 0.306], [3.339, 3.795, 7.358], [9.875, 7.789, 5.838], [4.048, 0.558, 7.199], [1.711, 5.749, 6.113], [8.235, 2.986, 8.674], [0.402, 0.969, 3.133], [5.406, 2.48, 5.447], [5.164, 9.456, 9.73], [9.046, 5.673, 9.397], [4.557, 6.182, 9.656], [5.252, 2.523, 8.926], [6.71, 4.186, 0.864], [3.982, 5.176, 4.507], [0.396, 8.368, 1.505], [4.422, 0.262, 3.874]], "N": [[5.465, 0.577, 8.415], [7.018, 5.462, 6.03], [4.229, 4.407, 8.852], [5.359, 5.444, 0.961], [2.796, 9.459, 7.099], [0.24, 9.266, 4.901]], "O": [[4.649, 0.906, 5.551], [10.113, 8.616, 7.34], [8.182, 7.847, 5.008], [4.462, 2.43, 0.342], [5.632, 5.263, 3.724], [0.134, 1.409, 6.359], [7.744, 2.058, 7.334], [8.708, 4.583, 8.087], [9.247, 7.227, 1.821], [6.24, 7.547, 2.589], [4.169, 3.309, 4.515], [1.701, 3.954, 6.643], [7.578, 0.915, 1.326], [6.759, 3.214, 9.609], [7.142, 3.431, 2.425], [8.088, 9.18, 2.902], [0.937, 0.133, 8.598], [1.364, 2.201, 4.087], [8.949, 1.233, 3.872], [9.469, 2.508, 9.783], [9.337, 3.543, 5.491], [6.071, 0.494, 3.31], [1.13, 9.695, 2.529], [9.805, 9.506, 0.477], [2.937, 0.247, 10.008], [3.723, 6.385, 3.02], [4.976, 9.925, 1.195], [8.279, 5.629, 3.44], [6.651, 8.651, 0.056], [2.94, 3.997, 2.046], [2.815, 5.847, 0.199], [8.438, 0.083, 8.925], [1.377, 7.237, 2.572], [5.079, 7.696, 5.65], [5.297, 3.169, 7.054], [6.997, 2.702, 4.749], [3.471, 1.336, 2.771], [6.052, 6.309, 8.565], [1.898, 2.956, 10.065], [6.989, 8.544, 7.414], [3.998, 5.242, 6.3], [2.15, 4.921, 4.321], [3.079, 1.993, 7.786], [2.094, 7.323, 5.323], [7.819, 0.196, 5.859], [0.434, 5.332, 9.76], [8.793, 7.347, 9.129], [8.287, 5.01, 0.591], [4.064, 8.06, 9.361], [10.124, 6.067, 6.045], [0.47, 4.57, 1.988], [3.314, 9.217, 4.214], [0.058, 1.742, 1.601], [1.291, 7.905, 9.828], [2.03, 6.336, 7.85]], "Si": [[5.246, 6.251, 2.434], [1.646, 6.315, 9.392]]}}, "structure_relaxed_by_dft": {"cubic_cell_side_angstrom": 10.232, "positions_angstrom": {"Al": [[9.046, 0.874, 0.34], [7.231, 0.196, 7.583], [8.745, 4.977, 6.36], [3.855, 0.986, 1.106], [8.639, 9.687, 4.487], [5.578, 5.054, 7.274], [2.058, 5.558, 2.581], [7.097, 7.686, 8.921], [0.404, 3.251, 0.719], [8.517, 1.867, 5.716], [6.672, 9.579, 1.781], [9.699, 9.037, 8.987], [9.251, 5.483, 2.002], [1.67, 8.526, 3.832], [1.96, 1.482, 9.091], [7.347, 1.724, 2.929], [3.48, 8.296, 5.779], [2.845, 2.882, 3.41], [7.128, 4.449, 4.126], [7.963, 7.422, 3.123], [6.715, 7.385, 6.02], [2.485, 9.005, 8.929], [0.854, 10.012, 6.68], [0.738, 2.882, 5.614], [3.462, 3.975, 0.325], [3.317, 3.801, 7.358], [9.899, 7.783, 5.812], [4.042, 0.556, 7.187], [1.702, 5.736, 6.102], [8.224, 2.979, 8.653], [0.394, 0.961, 3.127], [5.394, 2.473, 5.446], [5.151, 9.445, 9.713], [9.036, 5.662, 9.385], [4.555, 6.173, 9.645], [5.238, 2.531, 8.902], [6.702, 4.17, 0.859], [3.969, 5.162, 4.505], [0.402, 8.356, 1.489], [4.425, 0.248, 3.867]], "N": [[5.461, 0.579, 8.402], [7.002, 5.457, 6.022], [4.221, 4.401, 8.843], [5.345, 5.42, 0.964], [2.79, 9.446, 7.086], [0.243, 9.278, 4.879]], "O": [[4.643, 0.895, 5.543], [10.113, 8.601, 7.325], [8.188, 7.837, 4.996], [4.467, 2.43, 0.344], [5.617, 5.233, 3.723], [0.122, 1.41, 6.347], [7.725, 2.058, 7.312], [8.704, 4.575, 8.074], [9.241, 7.214, 1.812], [6.23, 7.529, 2.595], [4.144, 3.299, 4.528], [1.685, 3.947, 6.642], [7.567, 0.919, 1.314], [6.751, 3.212, 9.584], [7.135, 3.424, 2.418], [8.081, 9.17, 2.89], [0.937, 0.133, 8.586], [1.358, 2.188, 4.087], [8.928, 1.239, 3.863], [9.466, 2.505, 9.753], [9.309, 3.543, 5.474], [6.07, 0.486, 3.304], [1.137, 9.686, 2.507], [9.788, 9.495, 0.471], [2.942, 0.248, 9.987], [3.713, 6.372, 3.028], [4.967, 9.907, 1.193], [8.266, 5.623, 3.439], [6.64, 8.636, 0.057], [2.938, 3.988, 2.057], [2.814, 5.838, 0.218], [8.428, 0.092, 8.901], [1.382, 7.228, 2.564], [5.074, 7.691, 5.648], [5.289, 3.17, 7.045], [6.977, 2.698, 4.739], [3.472, 1.329, 2.772], [6.048, 6.294, 8.555], [1.909, 2.95, 10.063], [6.986, 8.531, 7.405], [3.981, 5.243, 6.294], [2.131, 4.921, 4.326], [3.077, 1.994, 7.775], [2.062, 7.325, 5.324], [7.796, 0.192, 5.842], [0.437, 5.311, 9.757], [8.788, 7.336, 9.113], [8.278, 4.997, 0.593], [4.053, 8.044, 9.348], [10.106, 6.058, 6.039], [0.475, 4.561, 1.989], [3.313, 9.191, 4.201], [0.053, 1.744, 1.598], [1.289, 7.89, 9.823], [2.028, 6.317, 7.843]], "Si": [[5.235, 6.23, 2.437], [1.649, 6.299, 9.388]]}}, "run_times": ["melt and quench on the learned potential PET-MAD-S 1.6 (with VASP's single points, to correct its pressure), 6 runs (98 to 103 atoms): 5,340 to 6,375 s each on 4 vCPUs (AMD EPYC).", "r²SCAN+rVV10 relaxation in VASP, 6 runs (98 to 103 atoms): 169 to 794 s each on 16 vCPUs (AMD EPYC, Intel Xeon).", "r²SCAN response to a field in VASP, 4 runs (98 to 103 atoms): 438 to 666 s each on 16 vCPUs (AMD EPYC, Intel Xeon).", "r²SCAN+rVV10 force constants in VASP, 4 runs (98 to 103 atoms): 441 to 677 s each on 16 vCPUs (AMD EPYC, Intel Xeon).", "r²SCAN+rVV10 elastic constants in VASP, 6 runs (98 to 103 atoms): 648 to 967 s each on 16 vCPUs (AMD EPYC, Intel Xeon).", "HSE06 levels in VASP, 4 runs (98 to 103 atoms): 62 to 143 s each on 16 vCPUs (Intel Xeon).", "r²SCAN optical spectrum in VASP, 4 runs (98 to 103 atoms): 359 to 631 s each on 16 vCPUs (AMD EPYC, Intel Xeon)."]}